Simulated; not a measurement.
{"material": "amorphous SiO₂/largely crystalline HfO₂ with an oxide layer of 50% La and 50% Nb, at 10.9×10¹⁴ cations/cm²", "family": "thinner and thicker dipole layers between amorphous silica and largely crystalline hafnia", "design": {"dopant": "La", "codopant": "Nb", "share": 50, "cations": 12}, "added_cations_1e14_per_cm2": {"La": 5.44, "Nb": 5.44}, "method": "Learned potentials made this structure. NEP89 quenched the two films, and PET-MAD relaxed them, and then, with every mass set to 25 u, melted the middle of the stack at 5000 K, held it at 3200 K for 4.5 ps, cooled it to 1400 K in 9 ps and then to 100 K, and relaxed it. r²SCAN at 500 eV (PAW, Γ point, dipole correction) then relaxed it for up to 12 steps, towards 0.12 eV/Å. Atoms tagged 0 stayed where the potentials put them, and those tagged 2 moved as one body. The undoped stacks' and crystalline oxides' values were calculated beforehand in the DFT code, with the same PAW files. A threshold shift is the vacuum step of a blank, which is the same stack with a layer of HfO₂, less this stack's. The blank's layer has as many cations as this one. What HSE06 adds to the blank is taken from a blank with eight. No cell was tested for whether bonds still join the silica to the hafnia.", "check_against_measurements": "At this dose the method failed its check. With La, Al and Y, mean shifts from the blank were 0.37 V off, where predicting no shift gives 0.29, though the three came out in the measured order. From the stack with no layer, which wasn't the check's zero, they were 0.20 V off. The measured values were interpolated or scaled from other doses, and the other elements and quantities are unchecked at this one. Measured with La alone, in other stacks: −55 mV for each 10¹⁴/cm² (Suarez-Segovia et al., IEEE Electron Device Letters), and −0.35 V from a cap of unknown dose (Sato et al., VLSI Symposium 2008). No measured shift was compared for Nb.", "limits": "There is no silicon channel, gate metal or fixed charge, and the layer was put at the interface by hand. The potentials have no explicit long-range electrostatics. PET-MAD's energies favour large dipoles more than r²SCAN's do, so it probably exaggerates differences between layers. The slab's free faces can set its gap. The melt's height is fixed by an assumed volume for each oxide, which the added thickness mostly repeats.", "note": "This is one small glass. Its step scatters from glass to glass by 0.6 to 1.2 V, depending on the layer, so only the mean of many is a prediction. A state's shares are as the DFT code divides it among the atoms, and another division would give other shares.", "zero_of_the_shifts": "The blank only adds HfO₂ to HfO₂, which should shift nothing, yet its vacuum step lies 0.41 ± 0.05 V from that of the stack with no layer, for an unknown cause. So the zero of these shifts is unsure by about that much, and those from the blank were mostly more negative than the measured ones.", "threshold_shift_of_all_cells_V": {"mean": -0.447, "standard_error": 0.075, "cells": 128, "mean_from_the_stack_with_no_layer": -0.037}, "r2SCAN": {"vacuum_step_hafnia_less_silica_eV": -0.171, "slab_gap_eV": 2.957, "highest_filled_state_shares": {"Si": 0.0, "O": 0.95, "Hf": 0.05, "La": 0.0, "Nb": 0.0}, "lowest_empty_state_shares": {"Si": 0.01, "O": 0.33, "Hf": 0.05, "La": 0.02, "Nb": 0.59}, "threshold_shift_V": -1.453, "largest_force_left_eV_per_angstrom": 0.1, "dopants": {"La": {"effective_coordination_number": 6.0, "oxygen_bond_angstrom": 2.462, "share_of_its_oxygens_on_Si": 0.3, "share_of_its_oxygens_on_Hf": 0.43}, "Nb": {"effective_coordination_number": 4.46, "oxygen_bond_angstrom": 1.889, "share_of_its_oxygens_on_Si": 0.32, "share_of_its_oxygens_on_Hf": 0.28}}, "Si_O_Si_bridges": 41, "oxygens_on_one_Si": 14, "O_O_bonds": 0}, "structure_from_the_learned_potentials": {"cell_angstrom": [10.5, 10.5, 31.0], "elements": "Si Si O O O O Si Si O Si Si Si O O Si O O O O O Si Si Si O Si Si O O Si Si O Si O O O O O Si Si O O O O O O O O O O O Si O Si O O O Si O O O Si O O O O O O O O Si Si O O O O O Hf Hf Hf O O O Hf O O O O O Hf O Hf O Hf O O O O Hf O O Hf O Hf Hf Hf O O Hf Hf O Hf O O O O O Hf O O O O O Hf Hf Hf O Hf O Hf O O O O O O Hf O O O O O Hf O Hf O O La O O O O O La La O O O O O Nb O O O Nb O La O O La O O O Nb Nb O La Nb Nb O O", "tags": "111011101000100000101010100111110001000011100110010010100101111001100101112111111212122221212121122212221112112222121112212121122211112222221121111111111111111111111111111111111111", "positions_angstrom": [[5.517, 1.678, 10.742], [7.896, 1.264, 9.04], [1.565, 5.919, 9.636], [2.651, 1.291, 7.099], [5.612, 0.126, 11.132], [3.54, 8.342, 18.068], [4.708, 9.509, 11.864], [8.625, 1.405, 5.99], [6.263, 6.878, 13.755], [2.862, 2.906, 7.03], [1.826, 6.92, 8.382], [10.411, 3.842, 5.94], [4.209, 6.198, 12.276], [6.499, 3.457, 7.263], [7.624, 4.631, 7.307], [4.256, 3.054, 6.108], [7.015, 5.874, 6.483], [8.949, 10.359, 5.567], [5.64, 8.207, 11.64], [7.37, 8.236, 5.441], [0.622, 6.137, 10.954], [3.783, 0.12, 7.137], [2.958, 3.128, 10.014], [3.461, 9.398, 6.106], [5.74, 6.699, 12.189], [7.291, 8.768, 8.648], [8.755, 1.414, 7.633], [8.56, 7.831, 13.016], [7.982, 6.043, 10.112], [8.168, 4.492, 15.358], [1.451, 5.416, 12.154], [0.198, 3.297, 16.221], [2.096, 7.242, 5.236], [6.136, 8.044, 7.758], [7.091, 1.838, 5.504], [3.162, 4.46, 13.898], [9.135, 4.276, 6.853], [0.604, 6.722, 5.724], [6.324, 7.329, 6.294], [3.176, 3.6, 8.488], [7.837, 4.584, 16.938], [0.648, 7.692, 11.445], [9.509, 3.61, 15.138], [7.843, 4.937, 8.871], [9.776, 2.42, 5.358], [7.739, 7.645, 9.775], [1.675, 8.393, 9.038], [1.421, 3.504, 6.523], [3.222, 7.095, 7.559], [6.624, 2.129, 9.643], [3.409, 7.758, 6.081], [8.639, 8.682, 7.688], [7.717, 7.37, 14.311], [4.869, 7.239, 5.572], [3.288, 9.276, 11.079], [10.0, 7.893, 5.459], [8.78, 8.806, 6.04], [1.476, 0.212, 9.89], [7.026, 10.352, 8.896], [6.824, 5.827, 11.298], [3.044, 5.047, 12.424], [8.437, 6.049, 14.97], [3.991, 1.88, 10.232], [5.224, 0.85, 6.912], [3.758, 9.966, 8.598], [9.527, 5.799, 10.7], [3.451, 4.122, 11.16], [0.204, 5.249, 5.103], [0.657, 6.54, 7.341], [2.593, 9.563, 9.645], [5.748, 2.313, 6.391], [9.074, 1.668, 10.092], [10.06, 2.307, 17.358], [6.193, 2.386, 22.239], [7.827, 2.44, 25.892], [5.266, 3.044, 17.244], [7.577, 6.206, 20.79], [4.873, 4.019, 21.754], [2.813, 7.695, 21.733], [2.715, 8.938, 15.447], [5.904, 7.444, 17.093], [2.577, 5.945, 25.885], [10.239, 7.54, 21.613], [10.269, 2.443, 25.834], [6.437, 7.734, 19.729], [7.829, 5.939, 25.886], [2.571, 9.444, 25.889], [10.223, 7.696, 23.878], [8.974, 7.692, 25.464], [8.15, 9.367, 18.402], [6.387, 9.44, 24.364], [8.627, 0.409, 20.625], [8.975, 0.689, 25.466], [1.254, 6.197, 22.262], [7.5, 4.187, 24.075], [7.659, 2.252, 18.576], [6.207, 9.716, 22.168], [3.721, 0.691, 25.464], [4.973, 0.69, 23.88], [7.502, 0.688, 24.078], [2.299, 2.69, 20.66], [4.974, 7.689, 23.877], [3.721, 7.693, 25.461], [3.723, 4.192, 25.466], [10.3, 0.739, 21.716], [8.122, 4.126, 20.485], [2.699, 2.765, 18.439], [1.138, 5.945, 24.358], [7.196, 9.454, 20.402], [6.136, 5.648, 22.087], [6.387, 5.939, 24.363], [7.501, 7.691, 24.076], [4.973, 4.19, 23.881], [10.224, 0.691, 23.878], [0.532, 9.41, 22.209], [10.27, 5.944, 25.831], [1.262, 1.36, 18.018], [3.457, 0.995, 20.105], [3.667, 2.384, 22.161], [2.251, 7.695, 24.07], [2.252, 0.694, 24.073], [3.81, 5.582, 17.893], [6.386, 2.437, 24.364], [7.466, 2.158, 20.709], [1.135, 9.445, 24.359], [0.782, 1.169, 19.934], [4.614, 0.521, 21.8], [10.265, 9.445, 25.834], [1.138, 2.443, 24.361], [2.576, 2.444, 25.89], [0.623, 3.999, 20.203], [8.959, 2.335, 22.082], [5.939, 0.624, 20.034], [5.6, 3.215, 19.895], [5.012, 9.44, 25.832], [8.974, 4.188, 25.462], [5.018, 2.44, 25.838], [5.02, 5.944, 25.837], [7.822, 9.44, 25.897], [2.252, 4.193, 24.075], [3.239, 4.47, 20.732], [9.885, 4.08, 21.76], [10.224, 4.189, 23.876], [4.523, 1.321, 18.442], [0.862, 7.412, 17.305], [9.078, 5.87, 22.157], [5.215, 9.221, 15.728], [9.706, 10.178, 11.428], [6.488, 5.556, 18.979], [6.895, 3.816, 14.608], [4.005, 6.971, 20.378], [5.814, 2.426, 12.18], [3.247, 4.014, 16.099], [1.51, 5.765, 19.04], [4.38, 9.937, 13.389], [0.886, 1.51, 12.533], [1.39, 7.81, 20.333], [4.288, 2.009, 14.792], [8.338, 8.175, 21.421], [6.606, 3.782, 18.292], [0.959, 2.423, 22.235], [1.432, 2.314, 15.709], [3.003, 0.376, 17.401], [5.946, 2.227, 14.06], [3.366, 9.514, 22.014], [8.231, 0.512, 16.985], [7.67, 8.525, 15.424], [0.495, 10.16, 17.167], [8.347, 7.236, 17.654], [6.926, 0.864, 14.706], [9.432, 6.607, 19.633], [0.484, 9.502, 13.905], [1.939, 8.867, 17.109], [10.092, 8.808, 12.51], [5.8, 0.24, 17.278], [2.236, 0.564, 14.194], [4.83, 6.977, 18.604], [0.325, 1.342, 10.813], [1.371, 2.821, 10.178], [0.946, 4.594, 16.8]]}, "structure_after_r2SCAN": {"cell_angstrom": [10.5, 10.5, 31.0], "elements": "Si Si O O O O Si Si O Si Si Si O O Si O O O O O Si Si Si O Si Si O O Si Si O Si O O O O O Si Si O O O O O O O O O O O Si O Si O O O Si O O O Si O O O O O O O O Si Si O O O O O Hf Hf Hf O O O Hf O O O O O Hf O Hf O Hf O O O O Hf O O Hf O Hf Hf Hf O O Hf Hf O Hf O O O O O Hf O O O O O Hf Hf Hf O Hf O Hf O O O O O O Hf O O O O O Hf O Hf O O La O O O O O La La O O O O O Nb O O O Nb O La O O La O O O Nb Nb O La Nb Nb O O", "tags": "111011101000100000101010100111110001000011100110010010100101111001100101112111111212122221212121122212221112112222121112212121122211112222221121111111111111111111111111111111111111", "positions_angstrom": [[5.399, 1.625, 10.663], [7.832, 1.291, 9.026], [1.553, 5.923, 9.632], [2.651, 1.291, 7.099], [5.517, 0.092, 11.14], [3.364, 7.903, 17.63], [4.616, 9.417, 11.784], [8.625, 1.405, 5.99], [6.057, 6.811, 13.599], [2.862, 2.906, 7.03], [1.826, 6.92, 8.382], [10.411, 3.842, 5.94], [4.059, 6.178, 12.067], [6.499, 3.457, 7.263], [7.624, 4.631, 7.307], [4.256, 3.054, 6.108], [7.015, 5.874, 6.483], [8.949, 10.359, 5.567], [5.513, 8.127, 11.396], [7.37, 8.236, 5.441], [0.588, 6.107, 10.947], [3.783, 0.12, 7.137], [2.865, 3.065, 9.984], [3.461, 9.398, 6.106], [5.597, 6.643, 12.015], [7.291, 8.768, 8.648], [8.755, 1.414, 7.633], [8.385, 7.653, 12.863], [7.953, 6.037, 10.099], [7.882, 4.27, 15.201], [1.364, 5.309, 12.121], [-0.153, 2.882, 15.931], [2.096, 7.242, 5.236], [6.136, 8.044, 7.758], [7.091, 1.838, 5.504], [3.173, 4.488, 13.853], [9.135, 4.276, 6.853], [0.604, 6.722, 5.724], [6.324, 7.329, 6.294], [3.176, 3.6, 8.488], [7.595, 4.246, 16.798], [0.639, 7.646, 11.48], [9.171, 3.34, 14.878], [7.843, 4.937, 8.871], [9.776, 2.42, 5.358], [7.753, 7.643, 9.765], [1.643, 8.394, 9.001], [1.421, 3.504, 6.523], [3.222, 7.095, 7.559], [6.48, 2.092, 9.538], [3.409, 7.758, 6.081], [8.639, 8.682, 7.688], [7.548, 7.188, 14.161], [4.869, 7.239, 5.572], [3.148, 9.343, 11.054], [10.0, 7.893, 5.459], [8.78, 8.806, 6.04], [1.385, 0.238, 9.678], [7.026, 10.352, 8.896], [6.733, 5.78, 11.195], [2.966, 4.992, 12.373], [8.204, 5.838, 14.839], [3.861, 1.781, 10.162], [5.224, 0.85, 6.912], [3.758, 9.966, 8.598], [9.489, 5.797, 10.689], [3.363, 3.998, 11.167], [0.204, 5.249, 5.103], [0.657, 6.54, 7.341], [2.522, 9.603, 9.586], [5.748, 2.313, 6.391], [8.932, 1.756, 10.12], [9.72, 1.8, 16.984], [5.816, 1.777, 21.919], [7.412, 1.828, 25.58], [5.032, 2.587, 16.924], [7.169, 5.623, 20.526], [4.516, 3.408, 21.436], [2.447, 7.126, 21.463], [2.295, 8.42, 15.11], [5.673, 6.78, 16.798], [2.163, 5.332, 25.573], [9.85, 6.948, 21.325], [9.854, 1.83, 25.522], [6.141, 7.155, 19.384], [7.414, 5.326, 25.575], [2.156, 8.831, 25.577], [9.808, 7.083, 23.566], [8.559, 7.079, 25.152], [7.829, 8.879, 18.179], [5.972, 8.827, 24.052], [8.256, -0.2, 20.404], [8.56, 0.076, 25.154], [0.848, 5.579, 21.934], [7.085, 3.574, 23.763], [7.336, 1.678, 18.28], [5.796, 9.1, 21.861], [3.306, 0.078, 25.153], [4.558, 0.077, 23.568], [7.087, 0.075, 23.766], [1.936, 2.108, 20.355], [4.559, 7.076, 23.566], [3.306, 7.08, 25.15], [3.309, 3.579, 25.154], [9.946, 0.152, 21.411], [7.71, 3.544, 20.123], [2.373, 2.238, 18.163], [0.723, 5.332, 24.046], [6.844, 8.872, 20.124], [5.732, 5.06, 21.801], [5.972, 5.326, 24.051], [7.086, 7.079, 23.764], [4.558, 3.578, 23.569], [9.81, 0.078, 23.567], [0.14, 8.816, 21.908], [9.855, 5.331, 25.52], [0.909, 0.867, 17.706], [3.096, 0.387, 19.754], [3.296, 1.786, 21.831], [1.836, 7.083, 23.758], [1.838, 0.082, 23.761], [3.414, 5.11, 17.628], [5.972, 1.824, 24.053], [7.1, 1.546, 20.399], [0.72, 8.832, 24.047], [0.429, 0.603, 19.611], [4.235, -0.08, 21.479], [9.85, 8.832, 25.522], [0.723, 1.831, 24.049], [2.161, 1.831, 25.578], [0.258, 3.396, 19.902], [8.592, 1.768, 21.748], [5.586, 0.01, 19.72], [5.201, 2.522, 19.54], [4.597, 8.827, 25.52], [8.56, 3.576, 25.15], [4.603, 1.827, 25.526], [4.605, 5.331, 25.526], [7.408, 8.828, 25.585], [1.837, 3.581, 23.763], [2.885, 3.91, 20.449], [9.509, 3.502, 21.448], [9.809, 3.577, 23.564], [4.238, 0.829, 18.163], [0.555, 6.936, 17.076], [8.664, 5.262, 21.867], [4.824, 8.562, 15.569], [9.603, 10.049, 11.102], [5.928, 4.917, 18.866], [6.542, 3.774, 14.449], [3.638, 6.509, 20.039], [5.697, 2.438, 12.041], [2.919, 3.593, 15.909], [1.19, 5.198, 18.84], [4.301, 9.62, 13.344], [0.818, 1.293, 12.373], [1.036, 7.259, 20.067], [3.984, 1.786, 14.47], [7.946, 7.564, 21.145], [6.343, 3.271, 18.042], [0.59, 1.827, 21.926], [1.096, 1.961, 15.358], [2.653, -0.063, 16.972], [5.703, 2.135, 13.908], [2.961, 8.944, 21.733], [7.899, -0.007, 16.627], [7.47, 8.321, 15.293], [0.171, 9.642, 16.913], [8.238, 6.832, 17.441], [6.802, 0.863, 14.488], [9.12, 6.022, 19.393], [0.048, 9.487, 13.754], [1.628, 8.377, 16.816], [9.853, 8.732, 12.308], [5.45, -0.261, 16.94], [2.113, 0.19, 14.091], [4.531, 6.444, 18.312], [0.224, 1.292, 10.692], [1.272, 2.803, 10.092], [0.585, 4.131, 16.615]]}, "run_times": ["melt and quench of 2 cells with the learned potential PET-MAD, 64 runs (180 atoms): 2,250 to 5,180 s each on 4 vCPUs (AMD EPYC, Intel Xeon).", "r²SCAN relaxation, 128 runs (180 atoms): 137 to 967 s each on 16 vCPUs (AMD EPYC, Intel Xeon).", "HSE06 single point, 4 runs (180 atoms): 591 to 1,078 s each on 16 vCPUs (AMD EPYC, Intel Xeon)."]}